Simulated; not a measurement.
{"formula": "Ag3NbI2F6", "space_group": "C2/m", "property": "orbital make-up of the electronic states", "method": {"name": "r²SCAN, with Löwdin's projections of the states", "program": "our DFT code", "known_error": "In our tests on 61 crystals, our DFT code and VASP agreed within 0.05 eV on a centre and 1 point on a share nine times in ten, but another choice of orbitals often changes a share by 10 to 60% of itself, and typically moves a centre by 0.1 eV, or by 0.3 for an early metal's d and 0.7 for a metal's p."}, "notes": ["Our DFT code projects the states on free atoms' orbitals, made orthogonal by Löwdin's method, and our own script averages over energy, so counts and shares are approximate.", "A shell's centre is the mean energy of the middle 80% of its filled states, over all its element's atoms, and its marks are the means around their 10% and 90% points. Its count includes its share of the bonds, so a formally empty shell has one too.", "What a shell has below the lowest energy that is counted, as in the 2s bands of N, O and F, is left out, so its count can be short.", "Energies are from the valence-band top, and states are counted down to −12 eV. A shell may have gaps between its marks, so its centre is a mean and needn't be a level. Weight in a distant band can pull a mark far out, and the centre too.", "The shares of the highest filled and the lowest empty state are means over any states that are degenerate with them. Those within 0.3 eV can differ, since a flatter band nearby can outweigh that state.", "The rest of the states lies in shells that aren't named, such as most elements' outer s, or in no orbital, as between the atoms. Most metals' empty p shells aren't projected on, so their neighbours' counts and shares take in part of that weight.", "These states are calculated without spin–orbit coupling, which would split I 5p.", "The remaining notes are on the crystal's structure and ground state.", "r²SCAN puts Cu's and Ag's filled d levels too high, so such a compound's gap is typically 1 to 2 eV too narrow, and can close."], "structure": {"cell": {"a": 14.215, "b": 7.367, "c": 4.847, "beta": 92.48}, "sites": [["Ag", "2a", 0, 0, 0], ["Ag", "4f", 0.25, 0.25, 0.5], ["Nb", "2d", 0, 0.5, 0.5], ["I", "4i", 0.1884, 0, 0.1261], ["F", "4i", 0.388, 0, 0.7033], ["F", "8j", 0.0544, 0.3149, 0.7315]], "relaxed_in": "r²SCAN", "starting_structure": "a calculated one from the Alexandria database"}, "values": {"filled_shells": {"Ag 4d": {"electrons_per_atom": 9.9, "centre_eV": -2.38, "lower_mark_eV": -3.6, "upper_mark_eV": -1.3}, "Nb 4d": {"electrons_per_atom": 2.2, "centre_eV": -6.3, "lower_mark_eV": -6.9, "upper_mark_eV": -5.7}, "I 5p": {"electrons_per_atom": 5.3, "centre_eV": -2.15, "lower_mark_eV": -4.3, "upper_mark_eV": -0.5}, "F 2p": {"electrons_per_atom": 5.5, "centre_eV": -4.78, "lower_mark_eV": -6.5, "upper_mark_eV": -3.8}}, "shares_within_0.3_eV_of_the_valence_band_top_percent": {"I 5p": 51, "Ag 4d": 36, "F 2p": 1, "the rest": 12}, "shares_within_0.3_eV_of_the_conduction_band_bottom_percent": {"Nb 4d": 69, "F 2p": 22, "I 5p": 1, "the rest": 8}, "shares_of_the_highest_filled_state_percent": {"I 5p": 47, "Ag 4d": 37, "F 2p": 2, "the rest": 14}, "shares_of_the_lowest_empty_state_percent": {"Nb 4d": 52, "F 2p": 17, "I 5p": 3, "Ag 4d": 2, "the rest": 26}}, "ground_state": {"method": "r²SCAN", "program": "our DFT code", "energy_above_hull_meV_per_atom": 3, "magnetic_order": "none"}, "run_times": {"this_property": ["Our DFT code, r²SCAN single point with density of states (12 atoms, 80 k-points, 972-point k-mesh for the density of states): 27 s on 16 vCPUs (Intel Xeon)."]}}